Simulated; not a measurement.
{"formula": "YTi0.375V0.625O3", "space_group": "Pnma", "property": "random alloy", "of": {"alloy": "YTi1-xVxO3", "x": 0.625}, "method": {"name": "r²SCAN+U (U = 1.4 eV on Ti and 1 eV on V) on a special quasirandom cell of 80 atoms, at 0 K and without the entropy of mixing; the gap is HSE06's without spin–orbit coupling, from that cell's highest filled level to its lowest empty one", "program": "The DFT code, and icet 4.0 for the arrangement", "known_error": "In our tests on seven magnetic oxides of Ti or V, HSE06's gap was 0.9 to 2.2 eV wider than the measured one."}, "notes": ["The gap is that of one small arrangement, whose outermost levels may lie on a few atoms, so it can differ in a larger cell.", "HSE06 can hold up the moments of an open d shell, and open a false gap in a compound that is really a metal, or make a real gap far too wide.", "r²SCAN+U can choose the wrong magnetic order for an end member, or give one to a crystal that really has none.", "The distances are means over each shared site's 6 nearest atoms.", "The formation energy is relative to hcp Y (ferromagnetic in r²SCAN, unlike the real metal; the moments lower that metal by about 40 meV per Y atom), Ti's fitted energy, V's fitted energy and O₂'s fitted energy."], "caution": "Some of these results are doubtful; see the notes after them.", "structure": {"cell": {"a": 5.662, "b": 7.627, "c": 5.294}, "sites": [["Y", "4c", 0.0701, 0.25, 0.4807], [{"Ti": 0.375, "V": 0.625}, "4a", 0, 0, 0], ["O", "4c", 0.4557, 0.25, 0.6156], ["O", "8d", 0.1941, 0.5586, 0.6907]], "relaxed_in": "r²SCAN+U", "starting_structure": "one between the relaxed YTiO3 and YVO3, both begun in the structure of YTiO3, which is a measured one from the Crystallography Open Database"}, "values": {"band_gap_eV": 1.01, "mixing_energy_meV_per_atom": -6.9, "interaction_parameter_eV_per_shared_site": -0.148, "formation_energy_eV_per_atom": -3.409, "net_spin_moment_μB_per_atom": 0.32, "mean_sizes_of_spin_moments_in_atomic_spheres_μB": {"Ti": 0.13, "V": 1.84}, "density_g_per_cm3": 5.42, "volume_Å3_per_atom": 11.43, "volume_above_vegards_law_percent": 0.2, "mean_nearest_neighbour_distances_Å": {"Ti–O": 1.98, "V–O": 2.06}}, "ground_state": {"method": "r²SCAN+U", "program": "dft", "energy_above_hull_meV_per_atom": 13}, "notes_on_the_results": {"notes": ["Among measured and predicted phases the hull is of Y2TiVO6 (P2_1/c) and YVO3 (Pnma), and lies 20 meV per atom below the end members in this structure, from which the mixing energy is taken.", "The cell's spins were started in the ferromagnetic order that was found for YVO3, but any on Ti as they lie in YTiO3, with its ions' orbitals filled as in the end members. No other start was tried, so a lower state may exist, and a real alloy's spins may be disordered. The mixing energy is taken from each end member's own lowest state, which for YTiO3 is ferromagnetic.", "A U can give moments to a compound with one d electron that really has none, as it does the metal SrVO₃, and VO₂, whose ions really pair. An end member here has similarly small moments, so the alloy's values may share that doubt.", "The structure is the supercell's average, in YTiO3's symmetry, and the atoms lie up to 0.13 Å from its sites. A learned potential took the relaxation's first steps, and DFT finished it."]}, "run_times": {"this_property": ["r²SCAN+U single point, 13 runs (spin-polarised): from 8 s (20 atoms, 36 k-points) to 36 s (20 atoms, 180 k-points) on 16 vCPUs, summing to 4.3 min.", "r²SCAN+U single point, 18 runs: from 7 s (20 atoms, 24 k-points, spin-polarised, light settings) to 7.1 min (40 atoms, 100 k-points, spin-polarised) on 4 vCPUs, summing to 15 min.", "r²SCAN+U search for the lowest filling of the orbitals, 4 runs (20 atoms, 18 k-points, spin-polarised, light settings): 13 s to 11 min each on 4 vCPUs, summing to 13 min.", "r²SCAN+U relaxation (20 atoms, 90 k-points, spin-polarised, 8 steps): 5 s on one H100 GPU.", "r²SCAN+U single point with band energies, 2 runs (20 atoms, 200 k-points, spin-polarised): 33 s (bands at 15 k-points) and 73 s (bands at 72 k-points) on 4 vCPUs.", "r²SCAN+U single point with band energies (20 atoms, 200 k-points, bands at 10 k-points, spin-polarised): 16 s on 16 vCPUs (Intel Xeon).", "The learned potential PET-OMat, first guess at the structure, which DFT may not use (20 atoms): 10 s on 4 vCPUs (AMD EPYC).", "r²SCAN+U single point, 10 runs (20 atoms): from 12 s (90 k-points, light settings) to 48 s (36 k-points, spin-polarised) on 4 vCPUs (AMD EPYC), summing to 5.9 min.", "r²SCAN+U single point, 24 runs (spin-polarised): from 15 s (20 atoms, 90 k-points, light settings) to 6.2 min (80 atoms, 48 k-points) on 16 vCPUs (AMD EPYC), summing to 25 min.", "r²SCAN+U relaxation, 4 runs (spin-polarised): from 29 s (20 atoms, 90 k-points, 4 steps) to 8.1 min (80 atoms, 3×3×3 k-mesh, 6 steps) on 16 vCPUs (AMD EPYC), summing to 10 min.", "r²SCAN+U single point with band energies, 4 runs (spin-polarised): from 15 s (20 atoms, 200 k-points, bands at 24 k-points) to 12 min (80 atoms, 48 k-points, bands at 121 k-points) on 16 vCPUs (AMD EPYC), summing to 21 min.", "The learned potential PET-OMat, relaxations of the shaken end members, with the choice of their supercell (80 atoms): 42 s on 4 vCPUs (AMD EPYC).", "icet and the learned potential PET-OMat, search for a special quasirandom structure, and its relaxation to start DFT from (80 atoms): 69 s on 4 vCPUs (AMD EPYC).", "HSE06 single point with band energies (80 atoms, 8 k-points, bands at 3 k-points, spin-polarised): 9.3 min on 32 vCPUs (AMD EPYC).", "Together these used 24 vCPU-hours and 5 s of an H100.", "Its runs, timed or not, include those on its pure end members."]}}